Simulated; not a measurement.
{"formula": "Zr2Ni2Zn3", "space_group": "C2/m", "property": "Bader charges", "method": {"name": "r²SCAN, with Bader's analysis of the density", "program": "our DFT code", "known_error": "In our tests on over 100 crystals, our DFT code's and VASP's mean charges of an element differed by 0.01 e in the median, and by about 0.3 e at most, in perchlorates, where our DFT code's match a calculation with all the electrons."}, "notes": ["Sites are numbered by element in the order of the structure's list, and are given only where an element's atoms differ by 0.05 e or more.", "A Bader charge is not an oxidation state: in a salt it's usually smaller, and in an alloy it also counts how the atoms share the space.", "Our own script averages the atoms' charges, and gives any maximum of the density on a bond between two like atoms of a non-metal or metalloid to those atoms.", "Electrons between the atoms, as in an electride, count as an atom's unless the density has a maximum there."], "caution": "The crystal's structure or ground state is in some doubt; see the notes after the results.", "values": {"mean_charges_e": {"Zr": 1.48, "Ni": -1.06, "Zn": -0.28}, "charges_of_unlike_sites_e": {"Zn1": -0.42, "Zn2": -0.21}, "mean_basin_volumes_Å3": {"Zr": 14.8, "Ni": 15.9, "Zn": 15.3}}, "structure": {"cell": {"a": 9.163, "b": 4.044, "c": 5.977, "beta": 104.18}, "sites": [["Zr", "4i", 0.3803, 0, 0.6449], ["Ni", "4i", 0.1029, 0, 0.6657], ["Zn", "2a", 0, 0, 0], ["Zn", "4i", 0.2929, 0, 0.1235]], "relaxed_in": "r²SCAN", "starting_structure": "a calculated one from the Alexandria database"}, "ground_state": {"method": "r²SCAN", "program": "our DFT code", "energy_above_hull_meV_per_atom": 60, "magnetic_order": "none"}, "notes_on_the_results": {"notes": ["The remaining notes are on the crystal's structure and ground state.", "The crystal lies 60 meV per atom above another structure of this formula, one built by analogy with a form of Zr₂Pd₂Zn₃, in space group C2/m too but with its atoms arranged differently."]}, "run_times": {"this_property": ["Our DFT code, r²SCAN single point with Bader charges (7 atoms, 972 k-points): 22 s on 16 vCPUs (Intel Xeon)."]}}